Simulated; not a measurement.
{"formula": "HfZr2TiCu2", "space_group": "P4mm", "property": "orbital make-up of the electronic states", "method": {"name": "r²SCAN, with Löwdin's projections of the states", "program": "our DFT code", "known_error": "In our tests on 61 crystals, our DFT code and VASP agreed within 0.05 eV on a centre and 1 point on a share nine times in ten, but another choice of orbitals often changes a share by 10 to 60% of itself, and typically moves a centre by 0.1 eV, or by 0.3 for an early metal's d and 0.7 for a metal's p."}, "notes": ["Our DFT code projects the states on free atoms' orbitals, made orthogonal by Löwdin's method, and our own script averages over energy, so counts and shares are approximate.", "A shell's centre is the mean energy of the middle 80% of its filled states, over all its element's atoms, and its marks are the means around their 10% and 90% points. Its count includes its share of the bonds, so a formally empty shell has one too.", "Energies are from the Fermi level, and states are counted down to −12 eV, or −17 for Hf 5d, Zr 4d and Ti 3d. A shell may have gaps between its marks, so its centre is a mean and needn't be a level. Weight in a distant band can pull a mark far out, and the centre too.", "Densities of states are of both spins, and are converged to about 5%, except beside narrow peaks and in dips. Those at the Fermi level are averaged over about 0.1 eV, so beside a steep edge they take in its tail.", "The rest of the states lies in shells that aren't named, such as most elements' outer s, or in no orbital, as between the atoms. Most metals' empty p shells aren't projected on, so their neighbours' counts and shares take in part of that weight.", "These states are calculated without spin–orbit coupling, which would split Hf 5d."], "structure": {"cell": {"a": 3.134, "c": 11.024}, "sites": [["Hf", "1a", 0, 0, 0], ["Zr", "1a", 0, 0, 0.3203], ["Zr", "1b", 0.5, 0.5, 0.5231], ["Ti", "1b", 0.5, 0.5, 0.8257], ["Cu", "1a", 0, 0, 0.6952], ["Cu", "1b", 0.5, 0.5, 0.154]], "relaxed_in": "r²SCAN", "starting_structure": "a calculated one, made by putting other elements into a structure from the Materials Project or the Crystallography Open Database and relaxing it with the learned potential PET-OMat"}, "values": {"filled_shells": {"Hf 5d": {"electrons_per_atom": 3.2, "centre_eV": -1.92, "lower_mark_eV": -4.3, "upper_mark_eV": -0.6}, "Zr 4d": {"electrons_per_atom": 3.2, "centre_eV": -1.66, "lower_mark_eV": -3.9, "upper_mark_eV": -0.5}, "Ti 3d": {"electrons_per_atom": 2.9, "centre_eV": -1.51, "lower_mark_eV": -3.9, "upper_mark_eV": -0.5}, "Cu 3d": {"electrons_per_atom": 9.7, "centre_eV": -3.56, "lower_mark_eV": -4.1, "upper_mark_eV": -2.6}}, "states_at_the_fermi_level_per_eV_per_atom": 0.54, "mean_states_per_eV_per_atom_in_ranges_from_the_fermi_level": {"−1.5 to 0 eV": 1.0, "−0.3 to 0 eV": 0.41, "0 to 0.3 eV": 0.79, "0 to 1.5 eV": 1.04}, "shares_at_the_fermi_level_percent": {"Zr 4d": 37, "Ti 3d": 19, "Hf 5d": 12, "Cu 3d": 4, "the rest": 28}, "states_at_the_fermi_level_per_eV_per_atom_of_its_element": {"Hf 5d": 0.38, "Zr 4d": 0.6, "Ti 3d": 0.62, "Cu 3d": 0.069}}, "ground_state": {"method": "r²SCAN", "program": "our DFT code", "energy_above_hull_meV_per_atom": 13, "magnetic_order": "none"}, "notes_on_the_results": {"notes": ["Within 1.5 eV of the Fermi level the density of states, per eV and atom and averaged over about 0.1 eV, is highest (1.62) at −0.70 eV. It stays above half of that from −1.53 to −0.53 eV, which reaches beyond those 1.5 eV. Within 1.5 eV of the Fermi level it is lowest (0.39) at −0.20 eV."]}, "run_times": {"this_property": ["Our DFT code, r²SCAN single point with density of states (6 atoms, 484 k-points, 2,646-point k-mesh for the density of states): 87 s on 4 vCPUs (AMD EPYC)."]}}